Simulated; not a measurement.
{"formula": "MgNi6Al3", "space_group": "P2_1/m", "property": "electric field gradients and quadrupole couplings", "method": {"name": "r²SCAN", "program": "our DFT code", "known_error": "In our tests on 74 crystals, 83 quadrupole couplings of various elements lay typically 10% from the measured ones, and within 25% four times in five, though small ones can be far off."}, "notes": ["The gradients are for atoms at rest. Vzz is the tensor's principal value of largest size. A coupling is the size of eQVzz/h, for the isotope's tabulated quadrupole moment Q (Stone, IAEA, INDC(NDS)-0833, 2021). A site's number counts its element's sites in the structure's order."], "caution": "Some of these results are doubtful; see the notes after them.", "values": {"sites": {"Mg": {"Vzz_1e21_V_per_m2": 0.34, "asymmetry": 0.4, "isotope": "25Mg", "quadrupole_coupling_size_MHz": 1.64, "highest_NQR_line_MHz": 0.478}, "Ni1": {"Vzz_1e21_V_per_m2": -1.77, "asymmetry": 0.72, "isotope": "61Ni", "quadrupole_coupling_size_MHz": 6.94, "highest_NQR_line_MHz": 3.75}, "Ni2": {"Vzz_1e21_V_per_m2": -1.73, "asymmetry": 0.83, "isotope": "61Ni", "quadrupole_coupling_size_MHz": 6.78, "highest_NQR_line_MHz": 3.75}, "Ni3": {"Vzz_1e21_V_per_m2": -2.06, "asymmetry": 0.66, "isotope": "61Ni", "quadrupole_coupling_size_MHz": 8.06, "highest_NQR_line_MHz": 4.31}, "Ni4": {"Vzz_1e21_V_per_m2": -1.48, "asymmetry": 0.04, "isotope": "61Ni", "quadrupole_coupling_size_MHz": 5.8, "highest_NQR_line_MHz": 2.9}, "Ni5": {"Vzz_1e21_V_per_m2": 1.48, "asymmetry": 0.86, "isotope": "61Ni", "quadrupole_coupling_size_MHz": 5.8, "highest_NQR_line_MHz": 3.23}, "Ni6": {"Vzz_1e21_V_per_m2": 2.13, "asymmetry": 0.14, "isotope": "61Ni", "quadrupole_coupling_size_MHz": 8.32, "highest_NQR_line_MHz": 4.18}, "Al1": {"Vzz_1e21_V_per_m2": 0.33, "asymmetry": 0.63, "Vzz_axis": "towards a neighbouring Ni", "isotope": "27Al", "quadrupole_coupling_size_MHz": 1.17, "highest_NQR_line_MHz": 0.329}, "Al2": {"Vzz_1e21_V_per_m2": 0.44, "asymmetry": 0.09, "Vzz_axis": "at 84° to its shortest bond (to Ni)", "isotope": "27Al", "quadrupole_coupling_size_MHz": 1.56, "highest_NQR_line_MHz": 0.468}, "Al3": {"Vzz_1e21_V_per_m2": -0.38, "asymmetry": 0.78, "Vzz_axis": "at 53° to its shortest bond (to Ni)", "isotope": "27Al", "quadrupole_coupling_size_MHz": 1.35, "highest_NQR_line_MHz": 0.371}}}, "structure": {"cell": {"a": 7.494, "b": 3.823, "c": 8.299, "beta": 97.66}, "sites": [["Mg", "2e", 0.0568, 0.25, 0.3906], ["Ni", "2e", 0.1627, 0.25, 0.7232], ["Ni", "2e", 0.3705, 0.25, 0.3063], ["Ni", "2e", 0.542, 0.25, 0.8988], ["Ni", "2e", 0.7298, 0.25, 0.4917], ["Ni", "2e", 0.846, 0.25, 0.7961], ["Ni", "2e", 0.9412, 0.25, 0.0881], ["Al", "2e", 0.2458, 0.25, 0.0242], ["Al", "2e", 0.4474, 0.25, 0.6043], ["Al", "2e", 0.654, 0.25, 0.1925]], "relaxed_in": "r²SCAN", "starting_structure": "a calculated one from the Alexandria database"}, "ground_state": {"method": "r²SCAN", "program": "our DFT code", "energy_above_hull_meV_per_atom": 39, "magnetic_order": "none"}, "notes_on_the_results": {"notes": ["By Löwdin's projections, Al1's p orbital along the axis of Vzz holds 0.86 electrons, and the two across it 0.88 each on average; Al2's p orbital along the axis of Vzz holds 0.81 electrons, and the two across it 0.91 each on average; Al3's p orbital along the axis of Vzz holds 0.93 electrons, and the two across it 0.81 each on average. These counts move charge from anions to cations, so they compare only between sites with like neighbours, and to about 0.03 electron. In our tests an imbalance of under 0.2 electron followed the gradient poorly.", "The gradient at Ni1, Ni2, Ni3, Ni4, Ni5 and Ni6 is less sure than the known error says. In our repeats of gradients over 0.3 × 10²¹ V/m² that passed our other checks, our DFT code's and VASP's sizes differed by over a quarter at 17 of 48 sites of Ni and 12 of 44 of Ir, against 4% of all others.", "At Mg, Ni1, Ni2, Ni3, Ni4, Ni5 and Ni6, a coarser mesh of k-points may change the gradient by up to a quarter, or by 0.04 × 10²¹ V/m² where it is small.", "Where the asymmetry is near 1, Vzz's sign and axis say little."]}, "run_times": {"this_property": ["Our DFT code, r²SCAN single point with electric field gradients, 2 runs (20 atoms): 42 s (378 k-points) and 88 s (792 k-points) on 16 vCPUs.", "Our DFT code, r²SCAN single point (20 atoms, 378 k-points): 46 s on 16 vCPUs (AMD EPYC).", "Together these used 47 vCPU-minutes."]}}